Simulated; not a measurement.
{"formula": "Y6C2SeS3", "space_group": "C2/m", "property": "orbital make-up of the electronic states", "method": {"name": "r²SCAN, with Löwdin's projections of the states", "program": "our DFT code", "known_error": "In our tests on 61 crystals, our DFT code and VASP agreed within 0.05 eV on a centre and 1 point on a share nine times in ten, but another choice of orbitals often changes a share by 10 to 60% of itself, and typically moves a centre by 0.1 eV, or by 0.3 for an early metal's d and 0.7 for a metal's p."}, "notes": ["Our DFT code projects the states on free atoms' orbitals, made orthogonal by Löwdin's method, and our own script averages over energy, so counts and shares are approximate.", "A shell's centre is the mean energy of the middle 80% of its filled states, over all its element's atoms, and its marks are the means around their 10% and 90% points. Its count includes its share of the bonds, so a formally empty shell has one too.", "Energies are from the Fermi level, and states are counted down to −17 eV. A shell may have gaps between its marks, so its centre is a mean and needn't be a level. Weight in a distant band can pull a mark far out, and the centre too.", "Densities of states are of both spins, and are converged to about 5%, except beside narrow peaks and in dips. Those at the Fermi level are averaged over about 0.1 eV, so beside a steep edge they take in its tail.", "The rest of the states lies in shells that aren't named, such as most elements' outer s, or in no orbital, as between the atoms. Most metals' empty p shells aren't projected on, so their neighbours' counts and shares take in part of that weight.", "The d shell of Y is wide enough to take in part of the neighbours' states, so its weight in the filled states and at the Fermi level can be too high.", "These states are calculated without spin–orbit coupling, which would split Se 4p."], "values": {"filled_shells": {"Y 4d": {"electrons_per_atom": 2.0, "centre_eV": null, "lower_mark_eV": null, "upper_mark_eV": -0.8}, "C 2p": {"electrons_per_atom": 3.4, "centre_eV": -2.13, "lower_mark_eV": -2.8, "upper_mark_eV": -1.8}, "Se 4p": {"electrons_per_atom": 4.6, "centre_eV": -4.9, "lower_mark_eV": -6.1, "upper_mark_eV": -3.7}, "S 3p": {"electrons_per_atom": 4.7, "centre_eV": -4.79, "lower_mark_eV": -5.9, "upper_mark_eV": -3.5}}, "states_at_the_fermi_level_per_eV_per_atom": 0.27, "mean_states_per_eV_per_atom_in_ranges_from_the_fermi_level": {"−1.5 to 0 eV": 0.11, "−0.3 to 0 eV": 0.24, "0 to 0.3 eV": 0.27, "0 to 1.5 eV": 0.33}, "shares_at_the_fermi_level_percent": {"Y 4d": 85, "S 3p": 4, "C 2p": 4, "Se 4p": 2, "the rest": 5}, "states_at_the_fermi_level_per_eV_per_atom_of_its_element": {"Y 4d": 0.46, "C 2p": 0.067, "Se 4p": 0.066, "S 3p": 0.046}}, "structure": {"cell": {"a": 16.786, "b": 3.795, "c": 7.84, "beta": 103.42}, "sites": [["Y", "4i", 0.1732, 0, 0.124], ["Y", "4i", 0.1759, 0, 0.5645], ["Y", "4i", 0.4822, 0, 0.729], ["C", "4i", 0.3313, 0, 0.6642], ["Se", "2a", 0, 0, 0], ["S", "2c", 0, 0, 0.5], ["S", "4i", 0.3384, 0, 0.165]], "relaxed_in": "r²SCAN", "starting_structure": "a calculated one from the Alexandria database"}, "ground_state": {"method": "r²SCAN", "program": "our DFT code", "energy_above_hull_meV_per_atom": 25, "magnetic_order": "none"}, "notes_on_the_results": {"notes": ["Part of Y 4d lies far down, among the s bands, which pull its lower mark down to −10.6 eV, and can pull its centre too, which comes out at −3.78 eV, so neither is given as a value.", "Within 1.5 eV of the Fermi level the density of states, per eV and atom and averaged over about 0.1 eV, is highest (0.55) at the upper end of that range. Within 1.5 eV of the Fermi level it is lowest (0.011) at −1.35 eV."]}, "run_times": {"this_property": ["Our DFT code, r²SCAN single point with density of states (12 atoms, 500 k-points, 2,916-point k-mesh for the density of states): 80 s on 16 vCPUs (AMD EPYC)."]}}